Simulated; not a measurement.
{"formula": "GdNi2Si2", "space_group": "I4/mmm", "property": "magnetic ground state among collinear orders", "method": {"name": "r²SCAN", "program": "dft", "known_error": "On compounds whose moments are Gd's in our tests, it told rightly whether a magnet has a net moment or is an antiferromagnet in 74 of 88, and gave a net moment to 14 of the 68 antiferromagnets. Its competing phases and elements may have used one too. Put on one zero, their energies agreed within 0.13 meV per atom in nine of ten, but about one magnetic run in fifty ended in another state."}, "notes": ["The moments are spins alone, and a site's is that within a sphere whose radius is about 0.4 of its atom's shortest bond.", "r²SCAN can choose the wrong magnetic order in a metal."], "caution": "Some of these results are doubtful; see the notes after them.", "structure": {"cell": {"a": 3.966, "c": 9.534}, "sites": [["Gd", "2a", 0, 0, 0], ["Ni", "4d", 0, 0.5, 0.25], ["Si", "4e", 0, 0, 0.3709]], "relaxed_in": "r²SCAN", "starting_structure": "a calculated one from the Materials Project"}, "values": {"magnetic_order": "antiferromagnetic", "kind_of_order_is_decided_in_this_method": true, "net_moment_μB_per_formula_unit": 0.0, "site_moments_μB": {"Gd": [7.1, -7.1]}, "list_of_orders": [{"order": "spins opposed in all of the Gd–Gd pairs at 3.97 Å and half at 5.52 Å", "energy_meV_per_magnetic_atom": -7.9}, {"order": "the ground state's order (spins opposed in none of the Gd–Gd pairs at 3.97 Å and all at 5.52 Å)", "energy_meV_per_magnetic_atom": -7.9}, {"order": "spins opposed in half of the Gd–Gd pairs at 3.97 Å and half at 5.52 Å", "energy_meV_per_magnetic_atom": -5.3}, {"order": "parallel spins", "energy_meV_per_magnetic_atom": 0}]}, "measured": ["The measured magnetic order of its Gd atoms is antiferromagnetic, with k = (0.207, 0, 0.903), by neutron diffraction, at low temperature (quoted by Devishvili, thesis, 2010).", "The measured ordered moment of its Gd atoms is 7 μB, taking the modulation as an antiphase structure of equal moments, at 2 K, by neutron diffraction, on a polycrystal (Barandiaran et al., Journal of Magnetism and Magnetic Materials, 1988).", "A real order can be non-collinear, or repeat over a longer distance than any of the few arrangements that are calculated.", "An ordered moment that is measured by neutrons includes the orbital part, and in an antiferromagnet is lowered by zero-point fluctuations of the spins, while a calculated one is the spin within a sphere."], "ground_state": {"method": "r²SCAN", "program": "dft", "energy_above_hull_meV_per_atom": 0}, "notes_on_the_results": {"notes": ["By their coarse meshes of k-points, the list's energies can be several meV off.", "Spins are parallel out to 3.97 Å, and opposed in all of the Gd–Gd pairs at 5.53 Å and in none at 5.61 Å. The spins form alternating (001) layers, 4.8 Å apart.", "This is the lowest state found from four collinear starts. The list's distances and energies, per Gd, are from rougher runs with fewer k-points, on the structure relaxed from parallel spins. With the two compared states relaxed and with the full k-points, this state lies 6.3 meV per Gd below parallel spins."]}}